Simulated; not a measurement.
{"formula": "In2SeS", "space_group": "P3m1", "property": "refractive index and optical absorption", "method": {"name": "r²SCAN+rVV10 by independent particles, moved to HSE06's gap, without excitons, local fields, phonons or spin–orbit coupling", "program": "dft", "known_error": "In our tests on 54 crystals with direct gaps over 1.2 eV, it missed the refractive index measured below the gap by 3% on average, while Abbe numbers were about a quarter too high, and absorption near the edge was often only half the measured."}, "notes": ["Local fields would lower the index and the absorption most for light polarised perpendicular to its layers. In our tests on four layered semiconductors, that index less the one within the layers was 0.2 to 0.6 too high, so a large birefringence may be half the real one, and a small one many times too small or of the wrong sign.", "The onsets share the error of HSE06's gap. In our tests on 150 semiconductors to which it gave 1 to 4 eV, HSE06 missed the measured gap by 0.3 eV on average, and was up to about 1 eV too narrow in ionic ones."], "caution": "Some of these results are doubtful; see the notes after them.", "structure": {"cell": {"a": 4.01, "c": 9.244}, "sites": [["In", "1a", 0, 0, 0], ["In", "1b", "1/3", "2/3", 0.4262], ["Se", "1a", 0, 0, 0.5609], ["S", "1b", "1/3", "2/3", 0.1664]], "relaxed_in": "r²SCAN+rVV10", "starting_structure": "a calculated one from the Alexandria database"}, "values": {"refractive_index_at_long_wavelengths": 2.62, "electronic_permittivity": 6.85, "refractive_index_at_589_nm": 3.3, "refractive_index_at_589_nm_by_polarisation": {"across c": 3.29, "along c": 3.31}, "birefringence_at_long_wavelengths": 0.096, "birefringence_at_589_nm": 0.018, "abbe_number": null, "onset_of_direct_absorption_at_1_per_μm_eV": 2.11, "onset_above_band_gap_eV": 1.07, "onset_of_direct_absorption_at_10_per_μm_eV": 2.28, "direct_absorption_at_589_nm_per_μm": 0.96, "efficiency_of_an_ideal_solar_cell_0.5_μm_thick_by_direct_absorption_percent": 8.4}, "ground_state": {"method": "r²SCAN+rVV10", "program": "dft", "energy_above_hull_meV_per_atom": 159, "magnetic_order": "none"}, "notes_on_the_results": {"notes": ["Every transition is moved up by 0.38 eV, which makes the least direct gap 2.02 eV, as in HSE06. The band gap in HSE06 is 1.05 eV, and without phonons nothing is absorbed between the two.", "The transition across r²SCAN+rVV10's least direct gap, at A, is allowed: its Kane energy 2|p|²/m is 2.51 eV, as a mean over polarisations (0.00 across c and 7.5 along c).", "Some polarisation reaches 1 per μm at 2.03 eV, and at 2.19 eV all of them do, a spread of 0.16 eV. By axis, it is first reached at 2.19 eV across c and 2.03 eV along c.", "Up to 9 eV, the mean ε₂, smoothed, has peaks of 8.2 at 2.5 eV, 8.4 at 5.0 eV, 11 at 6.0 eV and 6.9 at 7.0 eV.", "Light of 589 nm lies above the direct gap, so the index there is the real part of a complex one, which we haven't tested and which can change fast with the wavelength. The mean index rises by 0.0407 from 656 to 486 nm, for an Abbe number of 56.6, which doesn't count, since the crystal absorbs at or near those wavelengths.", "Sunlight (AM1.5G) offers 45.8 mA/cm² above the band gap of 1.05 eV, of which a film 500 nm thick on a mirror, with no reflection at its front, absorbs 12.7 by direct transitions. With only the radiative loss of a perfect absorber with that gap, a film's efficiency would be 8.4%. With so indirect a gap a real film also absorbs with a phonon's help, as silicon does, and could be far more efficient.", "The remaining notes are on the crystal's structure and ground state.", "At its size, the gap in r²SCAN+rVV10 is typically 20 to 40% too narrow, by our tests, and can be under half the real one."]}, "run_times": {"this_property": ["HSE06 single point with band energies (4 atoms, 144 k-points, bands at 3 k-points): 15 s on 16 vCPUs (AMD EPYC).", "r²SCAN+rVV10 single point with independent-particle optics, 2 runs (4 atoms, 243 k-points): 18 s (1 k-point for the optics, 9 empty bands) and 2.9 min (23 empty bands) on 4 vCPUs (AMD EPYC).", "Together these used 17 vCPU-minutes."]}}